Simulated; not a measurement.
{"formula": "LaY2As2", "space_group": "P4/mbm", "property": "electric field gradients and quadrupole couplings", "method": {"name": "r²SCAN+rVV10", "program": "dft", "known_error": "These runs use the DFT code's usual PAW data, as the ground state did."}, "notes": ["The gradients are for atoms at rest. Vzz is the tensor's principal value of largest size. A coupling is the size of eQVzz/h, for the isotope's tabulated quadrupole moment Q (Stone, IAEA, INDC(NDS)-0833, 2021).", "The gradients are those of the magnetic state, whose order, uneven filling of the orbitals or slight distortion can give a site a gradient or an asymmetry that the structure's symmetry forbids. Where it makes a site's atoms differ, the largest is given. An NQR line leaves out the hyperfine field of that order, which would split it."], "caution": "Some of these results are doubtful; see the notes after them.", "structure": {"cell": {"a": 8.029, "c": 3.889}, "sites": [["La", "2a", 0, 0, 0], ["Y", "4h", 0.1526, 0.6526, 0.5], ["As", "4g", 0.3529, 0.8529, 0]], "relaxed_in": "r²SCAN+rVV10", "starting_structure": "a calculated one from the Alexandria database"}, "values": {"sites": {"La": {"Vzz_1e21_V_per_m2": 16.5, "asymmetry": 0.0, "isotope": "139La", "quadrupole_coupling_size_MHz": 82.0, "highest_NQR_line_MHz": 17.6}, "Y": {"Vzz_1e21_V_per_m2": 3.76, "asymmetry": 0.05}, "As": {"Vzz_1e21_V_per_m2": -4.11, "asymmetry": 0.64, "Vzz_axis": "at right angles to c", "isotope": "75As", "quadrupole_coupling_size_MHz": 30.9, "highest_NQR_line_MHz": 16.5}}}, "ground_state": {"method": "r²SCAN+rVV10", "program": "dft", "energy_above_hull_meV_per_atom": 120, "magnetic_order": "antiferromagnetic"}, "notes_on_the_results": {"notes": ["At La and Y, a coarser mesh of k-points may change the gradient by up to a quarter, or by 0.04 × 10²¹ V/m² where it is small.", "The remaining notes are on the crystal's structure and ground state.", "Only some starts reach its moments, and DFT often gives such a metal moments that the real one lacks, so this one's may not be real."]}, "run_times": {"this_property": ["r²SCAN+rVV10 single point with electric field gradients (20 atoms, 392 k-points, spin-polarised): 2.6 min on 16 vCPUs (Intel Xeon).", "r²SCAN+rVV10 single point with electric field gradients on a coarser k-mesh as a check (20 atoms, 180 k-points, spin-polarised): 6.5 min on 4 vCPUs (Intel Xeon).", "Together these used 68 vCPU-minutes."]}}